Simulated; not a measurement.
{"formula": "BaDy2CuO5", "space_group": "Pnma", "property": "a calculation that gave no result", "of": "the electronic and static permittivities, Born charges and optical vibrations at Γ", "method": {"name": "the dielectric response, starting from the crystal as relaxed in HSE06", "program": "Our DFT code and perhaps", "in_general": "Perturbation theory gives the electronic permittivity and, except in most magnets, the Born charges. Where it can't take the ground state's functional, another stands in. Harmonic vibrations give the ions' part. Against measurements, r²SCAN's electronic permittivity was typically 5% off (HSE06's 2%), at worst 31% high or 66% low, and the top frequency 3%. Across 120 crystals, r²SCAN's static permittivity was typically 4% off below 20, and 21% above. Our DFT code gives the electrons' response and force constants. A repeat uses VASP. Our own scripts take slopes where runs give only forces or Berry phases, impose symmetry and sum rules, find the modes, and apply Gonze and Lee's formulas.", "caveats": ["Our PAW files hold the 4f electrons of Dy in the core, as those of a trivalent ion, so its 4f moments and levels are left out unless a method treats that shell by name."]}, "notes": ["Its times may leave out other runs that it had begun."], "structure": {"cell": {"a": 12.139, "b": 5.648, "c": 7.153}, "sites": [["Ba", "4c", 0.0953, 0.25, 0.0687], ["Dy", "4c", 0.2123, 0.25, 0.6146], ["Dy", "4c", 0.4262, 0.25, 0.896], ["Cu", "4c", 0.3397, 0.25, 0.2843], ["O", "4c", 0.4007, 0.25, 0.581], ["O", "8d", 0.0683, 0.5072, 0.6629], ["O", "8d", 0.2279, 0.0047, 0.3546]], "relaxed_in": "HSE06", "starting_structure": "a measured one from the Crystallography Open Database"}, "notes_on_the_results": {"notes": ["It was stopped before it finished."]}, "run_times": {"this_calculation": ["Our DFT code, HSE06 single point (72 atoms, 6 k-points, spin-polarised): 2.9 h on 16 vCPUs (AMD EPYC).", "Our DFT code, HSE06 DFPT permittivity and Born charges with their ground state, unfinished (72 atoms, 6 k-points, spin-polarised): 10 h on 32 vCPUs (Intel Xeon).", "Together these used 367 vCPU-hours."]}}